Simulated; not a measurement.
{"formula": "SnGeO3", "space_group": "P2_1/c", "property": "band gap", "method": {"name": "HSE06, without phonons or spin–orbit coupling, but for the values that name the coupling", "program": "dft", "known_error": "In our tests on 31 oxides and halides of Zn, Cd, Ga, In, Ge, Sn or Sb, HSE06's gap was nearly always narrower than the measured one, by 0.55 eV on average."}, "notes": ["The change that spin–orbit coupling makes to the gap is from HSE06 made self-consistent with it.", "Coordinates of k are in the reciprocal axes of the conventional cell."], "caution": "The crystal's structure or ground state is in some doubt; see the notes after the results.", "structure": {"cell": {"a": 6.874, "b": 9.084, "c": 5.8, "beta": 104.42}, "sites": [["Sn", "4e", 0.1307, 0.0793, 0.2857], ["Ge", "4e", 0.2852, 0.7367, 0.5172], ["O", "4e", 0.1024, 0.6236, 0.9642], ["O", "4e", 0.1573, 0.5687, 0.4745], ["O", "4e", 0.435, 0.7427, 0.8121]], "relaxed_in": "r²SCAN+rVV10", "starting_structure": "a calculated one from the Alexandria database"}, "values": {"band_gap_eV": 2.86, "gap_type": "indirect", "valence_top_at": "Γ", "conduction_bottom_at": "zone-boundary point k = (0.5, 0, 0)", "least_direct_gap_eV": 2.97, "least_direct_gap_at": "zone-boundary point k = (0.5, 0, 0)", "band_gap_with_spin_orbit_eV": 2.85, "least_direct_gap_with_spin_orbit_eV": 2.96}, "ground_state": {"method": "r²SCAN+rVV10", "program": "dft", "energy_above_hull_meV_per_atom": 128, "band_gap_eV": 2.19, "band_gap_with_spin_orbit_eV": 2.18, "magnetic_order": "none"}, "notes_on_the_results": {"notes": ["The remaining notes are on the crystal's structure and ground state.", "Another structure of this formula, one from OQMD in space group R-3, lies 106 meV per atom below the crystal."]}, "run_times": {"this_property": ["HSE06 single point with band energies (20 atoms, 36 k-points, bands at 3 k-points): 49 s on 16 vCPUs (AMD EPYC).", "HSE06 single point (20 atoms, 12 k-points): 10 s on 16 vCPUs (AMD EPYC).", "HSE06+SOC single point (20 atoms, 12 k-points): 69 s on 16 vCPUs (AMD EPYC).", "Together these used 34 vCPU-minutes."]}}